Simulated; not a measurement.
{"material": "Sc₃Si₅ on O-terminated diamond(001)", "family": "contacts to diamond", "design": {"semiconductor": "diamond", "face": "(001)", "contact": "Sc3Si5", "termination": "O"}, "name": "Sc₃Si₅ on O-terminated diamond(001)", "semiconductor": "diamond", "semiconductor_face": "(001)", "contact": "Sc3Si5", "contact_structure": "AlB₂ type with ordered vacancies", "contact_space_group": "P-62m", "spin": "none, so any magnetic order is left out", "terminating_element": "O", "segregated_element": null, "method": "Periodic cells of alternating semiconductor and contact, each with two interfaces and its own orientation of the contact, which takes the strain. The learned potential PET-MAD chose each cell's endings and arrangement. Our DFT code then relaxed all but the semiconductor's middle in r²SCAN (PAW, 480 eV). A barrier joins r²SCAN's Fermi level to the bulk's HSE06 band edges through the electrostatic potential in that middle, with spin–orbit coupling in the valence edge. It and the interface energy are means of the cell's two interfaces. The interface energy is against the bulk semiconductor and the strained contact, whose strain energy is the learned potential's, at the chemical potentials given, which are in the middle of any range that is left free, and against the pure element for any added atoms. That with no reservoir has each cell at the potentials that favour it least, of those that the two crystals allow. A relaxation has settled once its forces are under 0.12 eV/Å and the next step promises under 0.03 eV, or once they are under 0.35 eV/Å and two steps have gained under 0.03 eV.", "check_against_measurements": {"summary": "This method failed its comparison with measurements on such contacts. Against published hole barriers of 38 contacts on bare or terminated diamond, it was 0.62 eV off (root mean square), and 0.31 eV too high on average. The difference between two contacts or terminations was 0.66 eV off, which ties with the 0.67 eV of predicting none. Compounds and interface energies are unchecked. That comparison came before terminated faces were made to keep their order, and a rerun of most of those cases was no better. The calculated gap is 5.30 eV, against a measured 5.47 (as quoted by Baumann and Nemanich, Journal of Applied Physics 83, 2072, 1998). So these values are this method's, and aren't known to be a real contact's.", "properties": {}}, "notes": ["with one cell, the barrier is that of the arrangement found, and another search could give a different one", "the interface energy includes the added atoms' binding, against their own gas or crystal, so it can be negative", "every interface is clean and at 0 K; the search lets the outer 3 to 4 Å of each crystal mix, which for a reactive metal can take up most or all of the contact, as that may be only 11 Å thick", "the search is short and can miss the lowest arrangement, and the barriers have no image lowering or band bending", "the k-mesh is shifted to leave out the zone's centre, so states at a band's very edge aren't sampled; a negative barrier means that the Fermi level lies in the band, and its size is rough", "VASP supplied the band edges' small steps from the k-mesh to the true extrema, and the spin–orbit shift", "each face has one terminating atom for each of its outer atoms, and the search favoured arrangements that keep that layer on it under the contact"], "electron_barrier_eV": 2.95, "hole_barrier_eV": 2.34, "hse06_band_gap_eV": 5.3, "interface_energy_J_per_m2": -3.37, "interface_energy_with_no_reservoir_J_per_m2": -3.16, "values_are": "means over the cells", "cells_without_a_result": 0, "barrier_standard_error_eV": 0.52, "barrier_standard_error_is": "from the 0.52 eV by which such a contact's cells usually scatter", "chemical_potentials_against_the_elements_eV": {"C": 0.0, "Sc": -0.86, "Si": -0.51}, "cells": [{"contact_face": "(11-21)", "contact_strains_percent": [6.8, -2.1], "area_angstrom2": 57.1, "formula": "C180O18Sc18Si27", "electron_barrier_eV": 2.95, "hole_barrier_eV": 2.34, "interface_energy_J_per_m2": -3.37, "rough_electron_barriers_at_the_semiconductors_upper_and_lower_faces_from_the_field_in_its_middle_eV": [2.86, 3.05], "k_mesh": [4, 4, 1], "largest_force_eV_per_angstrom": 0.249, "relaxation_settled": true, "thickest_mixed_layer_angstrom": 0.0, "contact_atoms": 45, "contact_atoms_over_3.6_angstrom_from_the_semiconductors": 38, "structure_from_the_learned_potential": {"lattice_angstrom": [[7.553, 0.0, 0.0], [0.0, 7.553, 0.0], [0.486, -3.131, 35.619]], "species": ["Si", "Sc", "Si", "Si", "Sc", "Sc", "Si", "Si", "Si", "Si", "Si", "Sc", "Sc", "Sc", "O", "O", "O", "O", "O", "O", "O", "O", "O", "C", "C", "C", "C", "C", "C", "C", "C", "C", "C", "C", "C", "C", "C", "C", "C", "C", "C", "C", "C", "C", "C", "C", "C", "C", "C", "C", "C", "C", "C", "C", "C", "C", "C", "C", "C", "C", "C", "C", "C", "C", "C", "C", "C", "C", "C", "C", "C", "C", "C", "C", "C", "C", "C", "C", "C", "C", "C", "C", "C", "C", "C", "C", "C", "C", "C", "C", "C", "C", "C", "C", "C", "C", "C", "C", "C", "C", "C", "C", "C", "C", "C", "C", "C", "C", "C", "C", "C", "C", "C", "C", "C", "C", "C", "C", "C", "C", "C", "C", "C", "C", "C", "C", "C", "C", "C", "C", "C", "C", "C", "C", "C", "C", "C", "C", "C", "C", "C", "C", "C", "C", "C", "C", "C", "C", "C", "C", "C", "C", "C", "C", "C", "C", "C", "C", "C", "C", "C", "C", "C", "C", "C", "C", "C", "C", "C", "C", "C", "C", "C", "C", "C", "C", "C", "C", "C", "C", "C", "C", "C", "C", "C", "C", "C", "C", "C", "C", "C", "C", "C", "C", "C", "C", "C", "C", "C", "C", "C", "C", "C", "O", "O", "O", "O", "O", "O", "O", "O", "O", "Si", "Sc", "Sc", "Sc", "Si", "Si", "Si", "Si", "Si", "Sc", "Sc", "Si", "Si", "Si", "Sc", "Si", "Si", "Si", "Sc", "Sc", "Sc", "Si", "Si", "Si", "Si", "Si", "Sc", "Sc", "Sc", "Si", "Si"], "cartesian_positions_angstrom": [[1.453, 6.044, -13.463], [3.56, 0.568, -13.374], [4.388, 3.779, -12.966], [6.72, 1.433, -12.947], [6.273, 6.092, -12.712], [1.494, 3.312, -12.693], [1.009, 0.342, -12.034], [3.286, 5.589, -11.998], [6.329, 3.398, -11.703], [2.812, 1.496, -11.004], [4.451, 7.376, -10.945], [6.6, 1.368, -9.536], [3.972, 3.854, -9.442], [2.226, 7.016, -9.072], [0.485, 0.114, -8.441], [5.08, 2.401, -8.429], [2.603, 5.111, -8.406], [7.535, 2.549, -8.371], [5.056, 5.037, -8.358], [0.072, 5.05, -8.326], [2.631, 2.471, -8.267], [6.071, 7.529, -7.859], [3.852, 0.02, -7.806], [7.399, 0.019, -7.229], [7.55, 5.035, -7.132], [7.127, 2.549, -7.088], [5.439, 2.512, -7.085], [2.969, 5.046, -7.063], [4.658, 5.029, -7.062], [2.637, 7.536, -7.046], [2.558, 2.512, -7.045], [4.992, 7.549, -7.003], [7.548, 6.301, -6.307], [7.485, 1.272, -6.274], [7.498, 3.789, -6.26], [2.576, 3.783, -6.247], [5.028, 3.77, -6.232], [2.523, 1.249, -6.233], [2.591, 6.289, -6.207], [5.055, 1.27, -6.187], [5.0, 6.279, -6.184], [1.256, 3.774, -5.382], [1.272, 6.291, -5.379], [1.234, 1.262, -5.387], [6.295, 6.279, -5.353], [6.283, 3.817, -5.33], [3.792, 3.733, -5.304], [6.294, 1.235, -5.303], [3.787, 1.287, -5.307], [3.788, 6.305, -5.271], [1.254, 7.557, -4.478], [1.254, 5.034, -4.476], [1.253, 2.515, -4.474], [6.294, 2.525, -4.442], [6.298, 5.039, -4.443], [6.294, 7.541, -4.444], [3.783, 5.031, -4.426], [3.775, 2.516, -4.42], [3.781, 0.004, -4.423], [0.0, 0.0, -3.561], [0.0, 2.518, -3.561], [0.0, 5.036, -3.561], [2.518, 0.0, -3.561], [2.518, 2.518, -3.561], [2.518, 5.036, -3.561], [5.036, 0.0, -3.561], [5.036, 2.518, -3.561], [5.036, 5.036, -3.561], [0.0, 1.259, -2.67], [0.0, 3.777, -2.67], [0.0, 6.294, -2.67], [2.518, 1.259, -2.67], [2.518, 3.777, -2.67], [2.518, 6.294, -2.67], [5.036, 1.259, -2.67], [5.036, 3.777, -2.67], [5.036, 6.294, -2.67], [1.259, 6.294, -1.78], [1.259, 1.259, -1.78], [1.259, 3.777, -1.78], [3.777, 6.294, -1.78], [3.777, 1.259, -1.78], [3.777, 3.777, -1.78], [6.294, 6.294, -1.78], [6.294, 1.259, -1.78], [6.294, 3.777, -1.78], [1.259, 7.553, -0.89], [1.259, 2.518, -0.89], [1.259, 5.036, -0.89], [3.777, 7.553, -0.89], [3.777, 2.518, -0.89], [3.777, 5.036, -0.89], [6.294, 7.553, -0.89], [6.294, 2.518, -0.89], [6.294, 5.036, -0.89], [2.518, 5.036, 0.0], [2.518, 0.0, 0.0], [2.518, 2.518, 0.0], [5.036, 5.036, 0.0], [5.036, 0.0, 0.0], [5.036, 2.518, 0.0], [7.553, 5.036, 0.0], [7.553, 0.0, 0.0], [7.553, 2.518, 0.0], [2.518, 6.294, 0.89], [2.518, 1.259, 0.89], [2.518, 3.777, 0.89], [5.036, 6.294, 0.89], [5.036, 1.259, 0.89], [5.036, 3.777, 0.89], [7.553, 6.294, 0.89], [7.553, 1.259, 0.89], [7.553, 3.777, 0.89], [3.777, 3.777, 1.78], [3.777, 6.294, 1.78], [3.777, 1.259, 1.78], [6.294, 3.777, 1.78], [6.294, 6.294, 1.78], [6.294, 1.259, 1.78], [1.259, 3.777, 1.78], [1.259, 6.294, 1.78], [1.259, 1.259, 1.78], [3.777, 5.036, 2.67], [3.777, 7.553, 2.67], [3.777, 2.518, 2.67], [6.294, 5.036, 2.67], [6.294, 7.553, 2.67], [6.294, 2.518, 2.67], [1.259, 5.036, 2.67], [1.259, 7.553, 2.67], [1.259, 2.518, 2.67], [5.036, 2.518, 3.561], [5.036, 5.036, 3.561], [5.036, 0.0, 3.561], [7.553, 2.518, 3.561], [7.553, 5.036, 3.561], [7.553, 0.0, 3.561], [2.518, 2.518, 3.561], [2.518, 5.036, 3.561], [2.518, 0.0, 3.561], [-0.004, 3.776, 4.444], [-0.002, 6.294, 4.447], [2.515, 3.777, 4.45], [-0.002, 1.26, 4.446], [2.526, 6.293, 4.448], [5.034, 3.776, 4.451], [2.516, 1.259, 4.451], [5.031, 1.26, 4.451], [5.03, 6.294, 4.449], [6.282, 6.295, 5.326], [6.284, 1.262, 5.328], [1.264, 3.781, 5.328], [6.285, 3.779, 5.329], [1.274, 6.289, 5.322], [1.266, 1.26, 5.327], [3.774, 3.779, 5.35], [3.771, 1.257, 5.354], [3.777, 6.296, 5.356], [6.285, 0.002, 6.208], [1.265, 7.551, 6.204], [6.286, 2.522, 6.212], [6.286, 5.035, 6.209], [1.264, 5.035, 6.213], [1.263, 2.521, 6.21], [3.775, 0.001, 6.26], [3.772, 5.035, 6.256], [3.775, 2.521, 6.252], [0.001, 0.004, 7.049], [0.002, 5.033, 7.054], [0.001, 2.525, 7.058], [2.501, 0.004, 7.143], [5.045, 7.554, 7.14], [5.043, 5.038, 7.137], [5.043, 2.522, 7.14], [2.503, 2.528, 7.145], [2.503, 5.037, 7.15], [0.004, 6.292, 7.899], [7.55, 1.263, 7.908], [7.555, 3.78, 7.926], [5.06, 3.782, 8.04], [2.484, 1.274, 8.04], [5.073, 1.255, 8.044], [5.07, 6.302, 8.039], [2.472, 3.786, 8.071], [2.487, 6.292, 8.049], [6.37, 3.765, 8.858], [6.385, 6.29, 8.87], [6.388, 1.247, 8.896], [1.171, 1.278, 8.88], [1.168, 6.293, 8.883], [1.154, 3.783, 8.958], [3.777, 1.268, 8.939], [3.79, 3.795, 8.96], [3.79, 6.309, 8.955], [0.864, 0.018, 9.64], [6.666, 5.019, 9.674], [6.687, 2.496, 9.706], [6.796, 7.524, 9.717], [0.739, 5.069, 9.763], [0.784, 2.512, 9.76], [3.741, 2.533, 9.748], [3.832, 0.024, 9.745], [3.724, 5.062, 9.781], [6.171, 2.432, 10.958], [3.5, 2.55, 10.937], [1.428, 0.014, 10.938], [6.117, 4.954, 10.952], [4.02, 0.058, 10.981], [3.537, 5.08, 10.992], [1.103, 2.53, 11.123], [6.576, 7.358, 11.11], [0.956, 5.186, 11.188], [0.397, 6.666, 11.971], [7.172, 3.574, 12.153], [4.974, 6.147, 12.182], [2.429, 1.417, 12.27], [4.657, 3.259, 13.51], [5.042, 0.88, 13.77], [2.937, 6.946, 14.132], [6.013, 4.818, 14.59], [1.196, 2.354, 14.772], [0.156, 7.118, 14.658], [3.27, 4.507, 15.43], [4.989, 6.802, 15.658], [0.508, 4.421, 15.761], [3.215, 1.378, 15.703], [6.034, 2.277, 15.803], [6.612, 7.558, 17.353], [2.059, 4.99, 17.799], [4.02, 2.988, 17.695], [1.248, 2.243, 17.79], [3.803, 7.479, 18.054], [6.452, 4.819, 18.006], [6.013, 1.979, 18.496], [1.045, 7.016, 18.412], [4.036, 4.99, 19.348], [7.495, 2.758, 20.243], [1.792, 0.854, 20.228], [6.647, 7.61, 20.486], [1.465, 5.177, 20.497], [4.166, 2.424, 20.501], [3.788, 7.168, 20.768], [6.215, 4.753, 20.746]]}, "structure_relaxed_in_r2scan": {"lattice_angstrom": [[7.553, 0.0, 0.0], [0.0, 7.553, 0.0], [0.373, -3.214, 35.573]], "species": ["Si", "Sc", "Si", "Si", "Sc", "Sc", "Si", "Si", "Si", "Si", "Si", "Sc", "Sc", "Sc", "O", "O", "O", "O", "O", "O", "O", "O", "O", "C", "C", "C", "C", "C", "C", "C", "C", "C", "C", "C", "C", "C", "C", "C", "C", "C", "C", "C", "C", "C", "C", "C", "C", "C", "C", "C", "C", "C", "C", "C", "C", "C", "C", "C", "C", "C", "C", "C", "C", "C", "C", "C", "C", "C", "C", "C", "C", "C", "C", "C", "C", "C", "C", "C", "C", "C", "C", "C", "C", "C", "C", "C", "C", "C", "C", "C", "C", "C", "C", "C", "C", "C", "C", "C", "C", "C", "C", "C", "C", "C", "C", "C", "C", "C", "C", "C", "C", "C", "C", "C", "C", "C", "C", "C", "C", "C", "C", "C", "C", "C", "C", "C", "C", "C", "C", "C", "C", "C", "C", "C", "C", "C", "C", "C", "C", "C", "C", "C", "C", "C", "C", "C", "C", "C", "C", "C", "C", "C", "C", "C", "C", "C", "C", "C", "C", "C", "C", "C", "C", "C", "C", "C", "C", "C", "C", "C", "C", "C", "C", "C", "C", "C", "C", "C", "C", "C", "C", "C", "C", "C", "C", "C", "C", "C", "C", "C", "C", "C", "C", "C", "C", "C", "C", "C", "C", "C", "C", "C", "C", "O", "O", "O", "O", "O", "O", "O", "O", "O", "Si", "Sc", "Sc", "Sc", "Si", "Si", "Si", "Si", "Si", "Sc", "Sc", "Si", "Si", "Si", "Sc", "Si", "Si", "Si", "Sc", "Sc", "Sc", "Si", "Si", "Si", "Si", "Si", "Sc", "Sc", "Sc", "Si", "Si"], "cartesian_positions_angstrom": [[1.452, 6.218, -13.499], [3.589, 0.762, -13.378], [4.3, 3.918, -13.0], [6.608, 1.52, -13.04], [6.216, 6.18, -12.78], [1.413, 3.445, -12.772], [0.89, 0.454, -12.064], [3.23, 5.725, -11.967], [6.217, 3.44, -11.704], [2.655, 1.6, -11.009], [4.417, 7.548, -10.957], [6.645, 1.368, -9.578], [4.008, 3.845, -9.481], [2.219, 6.999, -9.12], [0.496, 0.108, -8.435], [5.108, 2.407, -8.444], [2.626, 5.104, -8.41], [7.559, 2.547, -8.365], [5.074, 5.042, -8.355], [0.153, 5.048, -8.32], [2.726, 2.484, -8.26], [6.078, 7.528, -7.871], [3.861, 0.026, -7.824], [7.394, 0.019, -7.238], [7.564, 5.042, -7.128], [7.138, 2.539, -7.096], [5.435, 2.508, -7.104], [2.968, 5.046, -7.074], [4.666, 5.037, -7.073], [2.642, 7.534, -7.068], [2.566, 2.51, -7.055], [4.996, 7.551, -7.018], [7.545, 6.313, -6.308], [7.482, 1.262, -6.276], [7.499, 3.784, -6.267], [2.568, 3.78, -6.258], [5.034, 3.77, -6.246], [2.51, 1.242, -6.249], [2.598, 6.298, -6.219], [5.054, 1.273, -6.201], [4.997, 6.285, -6.188], [1.253, 3.777, -5.388], [1.273, 6.295, -5.391], [1.23, 1.258, -5.39], [6.294, 6.284, -5.355], [6.284, 3.822, -5.332], [3.796, 3.736, -5.318], [6.288, 1.228, -5.308], [3.778, 1.286, -5.326], [3.788, 6.311, -5.268], [1.254, 7.555, -4.48], [1.254, 5.036, -4.481], [1.254, 2.515, -4.479], [6.294, 2.523, -4.45], [6.297, 5.043, -4.444], [6.295, 7.54, -4.441], [3.783, 5.029, -4.432], [3.775, 2.517, -4.433], [3.778, 0.015, -4.426], [0.0, 0.0, -3.561], [0.0, 2.518, -3.561], [0.0, 5.036, -3.561], [2.518, 0.0, -3.561], [2.518, 2.518, -3.561], [2.518, 5.036, -3.561], [5.036, 0.0, -3.561], [5.036, 2.518, -3.561], [5.036, 5.036, -3.561], [0.0, 1.259, -2.67], [0.0, 3.777, -2.67], [0.0, 6.294, -2.67], [2.518, 1.259, -2.67], [2.518, 3.777, -2.67], [2.518, 6.294, -2.67], [5.036, 1.259, -2.67], [5.036, 3.777, -2.67], [5.036, 6.294, -2.67], [1.259, 6.294, -1.78], [1.259, 1.259, -1.78], [1.259, 3.777, -1.78], [3.777, 6.294, -1.78], [3.777, 1.259, -1.78], [3.777, 3.777, -1.78], [6.294, 6.294, -1.78], [6.294, 1.259, -1.78], [6.294, 3.777, -1.78], [1.259, 7.553, -0.89], [1.259, 2.518, -0.89], [1.259, 5.036, -0.89], [3.777, 7.553, -0.89], [3.777, 2.518, -0.89], [3.777, 5.036, -0.89], [6.294, 7.553, -0.89], [6.294, 2.518, -0.89], [6.294, 5.036, -0.89], [2.518, 5.036, 0.0], [2.518, 0.0, 0.0], [2.518, 2.518, 0.0], [5.036, 5.036, 0.0], [5.036, 0.0, 0.0], [5.036, 2.518, 0.0], [7.553, 5.036, 0.0], [7.553, 0.0, 0.0], [7.553, 2.518, 0.0], [2.518, 6.294, 0.89], [2.518, 1.259, 0.89], [2.518, 3.777, 0.89], [5.036, 6.294, 0.89], [5.036, 1.259, 0.89], [5.036, 3.777, 0.89], [7.553, 6.294, 0.89], [7.553, 1.259, 0.89], [7.553, 3.777, 0.89], [3.777, 3.777, 1.78], [3.777, 6.294, 1.78], [3.777, 1.259, 1.78], [6.294, 3.777, 1.78], [6.294, 6.294, 1.78], [6.294, 1.259, 1.78], [1.259, 3.777, 1.78], [1.259, 6.294, 1.78], [1.259, 1.259, 1.78], [3.777, 5.036, 2.67], [3.777, 7.553, 2.67], [3.777, 2.518, 2.67], [6.294, 5.036, 2.67], [6.294, 7.553, 2.67], [6.294, 2.518, 2.67], [1.259, 5.036, 2.67], [1.259, 7.553, 2.67], [1.259, 2.518, 2.67], [5.036, 2.518, 3.561], [5.036, 5.036, 3.561], [5.036, 0.0, 3.561], [7.553, 2.518, 3.561], [7.553, 5.036, 3.561], [7.553, 0.0, 3.561], [2.518, 2.518, 3.561], [2.518, 5.036, 3.561], [2.518, 0.0, 3.561], [-0.001, 3.776, 4.448], [-0.003, 6.295, 4.447], [2.521, 3.776, 4.452], [-0.004, 1.258, 4.446], [2.52, 6.294, 4.453], [5.029, 3.776, 4.451], [2.518, 1.259, 4.454], [5.029, 1.259, 4.453], [5.03, 6.294, 4.452], [6.284, 6.297, 5.333], [6.284, 1.262, 5.333], [1.268, 3.775, 5.333], [6.282, 3.777, 5.331], [1.266, 6.293, 5.332], [1.264, 1.258, 5.333], [3.775, 3.775, 5.36], [3.772, 1.26, 5.361], [3.775, 6.299, 5.36], [6.284, 0.004, 6.219], [1.265, 7.551, 6.218], [6.286, 2.521, 6.219], [6.286, 5.036, 6.214], [1.265, 5.034, 6.216], [1.261, 2.517, 6.218], [3.772, 0.003, 6.266], [3.774, 5.036, 6.259], [3.773, 2.519, 6.265], [0.0, 0.0, 7.066], [0.001, 5.033, 7.065], [-0.001, 2.521, 7.072], [2.502, 0.0, 7.161], [5.042, 7.557, 7.154], [5.046, 5.036, 7.147], [5.046, 2.523, 7.15], [2.498, 2.527, 7.155], [2.503, 5.038, 7.155], [-0.003, 6.286, 7.916], [7.548, 1.26, 7.926], [7.549, 3.778, 7.936], [5.06, 3.781, 8.046], [2.489, 1.273, 8.054], [5.067, 1.261, 8.059], [5.061, 6.298, 8.053], [2.476, 3.789, 8.069], [2.485, 6.286, 8.069], [6.363, 3.76, 8.879], [6.372, 6.288, 8.885], [6.375, 1.244, 8.915], [1.18, 1.275, 8.891], [1.167, 6.293, 8.902], [1.161, 3.782, 8.957], [3.782, 1.261, 8.954], [3.785, 3.793, 8.944], [3.783, 6.32, 8.968], [0.856, 0.019, 9.66], [6.647, 5.013, 9.696], [6.692, 2.487, 9.74], [6.779, 7.518, 9.732], [0.735, 5.064, 9.776], [0.808, 2.514, 9.766], [3.762, 2.534, 9.73], [3.798, 0.024, 9.761], [3.702, 5.055, 9.759], [6.241, 2.424, 11.006], [3.618, 2.574, 10.946], [1.377, 0.022, 10.961], [6.098, 4.929, 10.959], [3.928, 0.061, 11.062], [3.471, 5.076, 10.97], [1.16, 2.548, 11.103], [6.547, 7.336, 11.109], [0.937, 5.174, 11.188], [0.376, 6.67, 11.993], [7.243, 3.567, 12.215], [4.895, 6.16, 12.126], [2.56, 1.397, 12.192], [4.582, 3.053, 13.638], [5.211, 0.733, 13.756], [3.026, 7.062, 14.217], [5.915, 4.84, 14.586], [1.105, 2.345, 14.654], [0.151, 7.046, 14.726], [3.226, 4.575, 15.407], [5.037, 6.82, 15.691], [0.449, 4.387, 15.681], [3.154, 1.6, 15.699], [5.983, 2.339, 15.817], [6.499, 7.725, 17.35], [1.891, 4.992, 17.727], [3.899, 3.086, 17.649], [1.114, 2.274, 17.698], [3.709, 7.612, 17.968], [6.228, 4.982, 17.76], [5.912, 2.144, 18.479], [0.948, 7.056, 18.251], [3.926, 5.125, 19.296], [7.434, 2.75, 20.234], [1.625, 0.812, 20.118], [6.432, 7.611, 20.344], [1.317, 5.25, 20.413], [3.992, 2.484, 20.43], [3.616, 7.208, 20.673], [6.063, 4.738, 20.592]]}}], "notes_on_the_results": {"notes": ["the search could add or remove atoms at the chemical potentials given, as if from a reservoir, and the interface energy includes what that gained; had the two crystals been their only source, with pure elements left over, the same cells would give −3.16 J/m², or less if those elements reacted in turn"]}, "run_times": ["structure search with the learned potential PET-MAD (243 atoms): 1,185 s on 16 vCPUs (Intel Xeon).", "r²SCAN relaxation in our DFT code (243 atoms): 1,283 s on 16 vCPUs (Intel Xeon).", "r²SCAN single point in our DFT code (243 atoms): 532 s on 16 vCPUs (AMD EPYC)."]}